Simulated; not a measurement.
{"formula": "LaYAu2", "space_group": "P4/mmm", "property": "Mössbauer parameters", "of": {"nucleus": "197Au"}, "method": {"name": "r²SCAN", "program": "dft", "known_error": "Those of linear gold(I) were 11 to 38% too small, and those of square-planar gold(III) up to 1.9 mm/s off, most of all where the measured one is near zero."}, "notes": ["Spin–orbit coupling is left out, which can move the gradients at and beside Au. In our tests it moved some heavy elements' by next to nothing, and Bi's in Bi₂Se₃ by over half.", "The line was fitted to shifts from −1.47 to +2.45 mm/s, so one outside that range may be further off."], "caution": "The crystal's structure or ground state is in some doubt; see the notes after the results.", "structure": {"cell": {"a": 3.639, "c": 7.487}, "sites": [["La", "1a", 0, 0, 0], ["Y", "1b", 0, 0, 0.5], ["Au", "2h", 0.5, 0.5, 0.2784]], "relaxed_in": "r²SCAN", "starting_structure": "a calculated one from the Alexandria database"}, "values": {"sites": {"Au": {"isomer_shift_mm_per_s": null, "quadrupole_splitting_mm_per_s": -0.74, "Vzz_1e21_V_per_m2": -7.0, "asymmetry": 0, "Vzz_axis": "along c (towards a neighbouring Au)"}}}, "ground_state": {"method": "r²SCAN", "program": "dft", "energy_above_hull_meV_per_atom": 52, "magnetic_order": "none"}, "notes_on_the_results": {"notes": ["The parameters are for atoms at rest. Velocities are for the γ ray of 77.3 keV. The splitting has the sign of eQVzz, for the ground level's tabulated quadrupole moment Q of +547 mb (Stone, IAEA, INDC(NDS)-0833, 2021).", "At Au the isomer shift comes out as +6.23 mm/s.", "By Löwdin's projections in the DFT code, Au's d orbitals hold 9.60 electrons, and dxy + dx²−y² − (dxz + dyz)/2 − dz² is +0.01, with z along the axis of Vzz. These counts move charge from anions to cations, so they compare only between sites with like neighbours, and to about 0.03 electron. A positive imbalance makes Vzz more positive, but uneven p orbitals, which aren't counted, often outweigh it.", "The isomer shift is against a source in Pt, from the density at the nucleus by a straight line that is fitted to the measured shifts of 12 sites. It misses those by nearly a fifth of their range, so the shift isn't given as a value.", "The remaining notes are on the crystal's structure and ground state.", "Another structure of this formula, one from OQMD in space group Amm2, lies 32 meV per atom below the crystal."]}, "run_times": {"this_property": ["r²SCAN single point with electric field gradients (4 atoms, 10,368 k-points): 63 s on 4 vCPUs (Intel Xeon).", "r²SCAN single point with electric field gradients on a coarser k-mesh as a check (4 atoms, 3,872 k-points): 36 s on 4 vCPUs (Intel Xeon).", "r²SCAN single point (4 atoms, 2,028 k-points): 40 s on 4 vCPUs (Intel Xeon).", "Together these used 9.3 vCPU-minutes."]}}